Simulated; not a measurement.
{"formula": "B8O", "space_group": "C2/m", "property": "orbital make-up of the electronic states", "method": {"name": "r²SCAN, with Löwdin's projections of the states", "program": "our DFT code", "known_error": "In our tests on 61 crystals, our DFT code and VASP agreed within 0.05 eV on a centre and 1 point on a share nine times in ten, but another choice of orbitals often changes a share by 10 to 60% of itself, and typically moves a centre by 0.1 eV, or by 0.3 for an early metal's d and 0.7 for a metal's p."}, "notes": ["Our DFT code projects the states on free atoms' orbitals, made orthogonal by Löwdin's method, and our own script averages over energy, so counts and shares are approximate.", "A shell's centre is the mean energy of the middle 80% of its filled states, over all its element's atoms, and its marks are the means around their 10% and 90% points. Its count includes its share of the bonds, so a formally empty shell has one too.", "Energies are from the valence-band top, and states are counted down to −12 eV. A shell may have gaps between its marks, so its centre is a mean and needn't be a level. Weight in a distant band can pull a mark far out, and the centre too.", "The shares of the highest filled and the lowest empty state are means over any states that are degenerate with them. Those within 0.3 eV can differ, since a flatter band nearby can outweigh that state.", "The remaining notes are on the crystal's structure and ground state.", "The gap in r²SCAN is typically 20 to 30% too narrow, by our tests."], "caution": "Some of these results are doubtful; see the notes after them.", "structure": {"cell": {"a": 14.73, "b": 10.578, "c": 5.125, "beta": 92.62}, "sites": [["B", "4i", 0.0006, 0, 0.3353], ["B", "4i", 0.1058, 0, 0.8588], ["B", "4i", 0.3989, 0, 0.1227], ["B", "4i", 0.4998, 0, 0.6645], ["B", "8j", 0.031, 0.1307, 0.8576], ["B", "8j", 0.0307, 0.3682, 0.8593], ["B", "8j", 0.0836, 0.4168, 0.1685], ["B", "8j", 0.0857, 0.0833, 0.1616], ["B", "8j", 0.149, 0.2488, 0.6216], ["B", "8j", 0.1662, 0.1675, 0.3301], ["B", "8j", 0.1677, 0.3368, 0.3302], ["B", "8j", 0.2147, 0.1088, 0.6409], ["B", "8j", 0.2202, 0.382, 0.6402], ["B", "8j", 0.2493, 0.2462, 0.8355], ["O", "4i", 0.309, 0, 0.2363], ["O", "8j", 0.0597, 0.2499, 0.7387]], "relaxed_in": "r²SCAN", "starting_structure": "a calculated one from the Materials Project"}, "values": {"filled_shells": {"B 2p": {"electrons_per_atom": 2.1, "centre_eV": -4.47, "lower_mark_eV": -9.8, "upper_mark_eV": -1.2}, "O 2p": {"electrons_per_atom": 4.5, "centre_eV": -7.24, "lower_mark_eV": -10.4, "upper_mark_eV": -2.7}}, "shares_within_0.3_eV_of_the_valence_band_top_percent": {"B 2p": 79, "O 2p": 18, "the rest": 3}, "shares_within_0.3_eV_of_the_conduction_band_bottom_percent": {"B 2p": 65, "O 2p": 1, "the rest": 34}, "shares_of_the_highest_filled_state_percent": {"B 2p": 79, "O 2p": 18, "the rest": 2}, "shares_of_the_lowest_empty_state_percent": {"B 2p": 58, "O 2p": 1, "the rest": 41}}, "ground_state": {"method": "r²SCAN", "program": "our DFT code", "energy_above_hull_meV_per_atom": 23, "magnetic_order": "none"}, "notes_on_the_results": {"notes": ["What a shell has below the lowest energy that is counted, as in the 2s bands of N, O and F, is left out, so its count can be short. That limit may run through a band here, so the marks and centres of O 2p may depend on it.", "The rest of the states lies in shells that aren't named, such as most elements' outer s, or in no orbital, as between the atoms. At the lowest empty state it is so large that the named shells are a poor description."]}, "run_times": {"this_property": ["Our DFT code, r²SCAN single point with density of states (54 atoms, 45 k-points, 539-point k-mesh for the density of states): 76 s on 16 vCPUs (AMD EPYC)."]}}